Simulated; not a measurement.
{"formula": "Y3RuIr2In2Sn", "space_group": "Amm2", "property": "plasma frequency and Fermi velocity", "method": {"name": "r²SCAN", "program": "The DFT code and BoltzTraP2 26.3.1", "known_error": "In our tests on 28 metals, its plasma frequencies missed the measured ones by 13% in the median and were mostly too high, most of all in the magnets Fe and FeSn, at 1.7 and 2.6 times the measured."}, "notes": ["BoltzTraP2 interpolated the bands from 1260 irreducible k-points. The sums over the Fermi surface are at 300 K, without spin–orbit coupling. The plasma frequency is Drude's, unscreened. All electrons are taken to have one mean free path λ, which isn't calculated. Correlations that make electrons heavier are left out."], "structure": {"cell": {"a": 3.894, "b": 13.029, "c": 7.501}, "sites": [["Y", "2a", 0, 0, 0], ["Y", "4d", 0, 0.2035, 0.3853], ["Ru", "2a", 0, 0, 0.5781], ["Ir", "4e", 0.5, 0.1661, 0.0923], ["In", "4e", 0.5, 0.1277, 0.7192], ["Sn", "2b", 0.5, 0, 0.3328]], "relaxed_in": "r²SCAN", "starting_structure": "a calculated one from the Open Quantum Materials Database"}, "values": {"plasma_frequency_eV": 2.72, "rms_fermi_velocity_1e5_m_per_s": 2.97, "resistivity_times_mean_free_path_1e-16_ohm_m2": 21.3, "lowest_plasma_frequency_eV": 2.28, "highest_plasma_frequency_eV": 3.28, "resistivity_times_mean_free_path_along_best_axis_1e-16_ohm_m2": 14.0, "resistivity_times_mean_free_path_along_worst_axis_1e-16_ohm_m2": 31.6}, "ground_state": {"method": "r²SCAN", "program": "dft", "energy_above_hull_meV_per_atom": 19, "magnetic_order": "none"}, "notes_on_the_results": {"notes": ["The plasma frequency is 3.28 eV along a, 2.50 along b and 2.28 along c, with a root mean square of 2.72. On their own k-mesh, these sums have 0.68 states per eV and atom at the Fermi level.", "The resistivity times λ is 14.0 × 10⁻¹⁶ Ω m² along a, 26.4 along b and 31.6 along c, with a harmonic mean of 21.3."]}, "run_times": {"this_property": ["r²SCAN single point with band energies (9 atoms, 240 k-points, bands at 79 k-points): 32 s on 4 vCPUs (AMD EPYC).", "r²SCAN single point with band energies, 6 runs (9 atoms, 240 k-points): from 15 s (bands at 190 k-points) to 44 s (bands at 1,260 k-points) on 16 vCPUs (AMD EPYC), summing to 2.9 min.", "BoltzTraP2, band interpolation and Boltzmann transport, 4 runs (9 atoms, 7 bands): from 4 s (79 irreducible k-points) to 11 s (1,260 irreducible k-points) on 4 vCPUs (AMD EPYC), summing to 23 s.", "Together these used 49 vCPU-minutes."]}}